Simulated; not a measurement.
{"formula": "YScRuPt", "space_group": "F-43m", "property": "optical response and colour of a metal", "method": {"name": "r²SCAN", "program": "dft", "known_error": "In our tests on 21 metals, its reflectance near 633 nm missed the measured one by 4 percentage points in the median, but by 19 to 28 in copper, TiN and AuAl₂, and in an earlier test by 38 in VN."}, "notes": ["The spectrum is that of independent particles, without local fields or spin–orbit coupling. The free electrons' damping isn't calculated, but taken as 0.1 eV. The transitions between bands are smeared by 0.1 eV, and their lifetimes, which would smooth peaks and dips, are left out.", "A reflectance is a flat surface's at normal incidence, and the colour is that of its mirror reflection in daylight. They and ε are means over polarisations. The film is free-standing and has that mean ε, and the sunlight is AM1.5G. The sphere is far smaller than the wavelength, and a value for a range is a mean over photon energy.", "The lowest plasmon is taken as the first energy at which ε₁ rises through zero with an ε₂ under 2, or under 5 if that zero is sharp. The strongest peak of energy loss can lie far higher. Over 8 eV ε₁ often grazes zero, so the plasmon can be many eV wide, and another zero could have counted. Its energy hasn't been tested against measurement."], "structure": {"cell": {"a": 6.669}, "sites": [["Y", "4a", 0, 0, 0], ["Sc", "4b", 0.5, 0.5, 0.5], ["Ru", "4c", 0.25, 0.25, 0.25], ["Pt", "4d", 0.75, 0.75, 0.75]], "relaxed_in": "r²SCAN", "starting_structure": "a calculated one from the Alexandria database"}, "values": {"unscreened_plasma_energy_of_free_electrons_eV": 4.44, "lowest_plasmon_eV": 12.39, "interband_onset_eV": null, "reflectance_percent": {"450 nm": 39, "550 nm": 41, "633 nm": 56, "650 nm": 59}, "permittivity_at_633_nm": {"ε1": -5.3, "ε2": 9.7}, "interband_ε2": {"0.5 eV": 122, "0.75 eV": 67, "1 eV": 35, "1.25 eV": 21, "1.5 eV": 17, "2 eV": 9.2, "3 eV": 10, "5 eV": 8.6}, "plasmonic_quality_−ε1/ε2_at_633_nm": 0.55, "colour_CIELAB": {"L*": 72, "a*": 9, "b*": 6, "C*": 11}, "sunlight_absorbed_by_an_opaque_piece_percent": 39, "daylight_through_a_10_nm_film_percent": 42, "absorption_of_a_small_sphere_in_water_um2_per_um3": {"400 to 700 nm": 21, "700 to 1350 nm": 5.3}, "mean_interband_ε2_from_800_to_2500_nm": 47}, "ground_state": {"method": "r²SCAN", "program": "dft", "energy_above_hull_meV_per_atom": 97, "magnetic_order": "none"}, "notes_on_the_results": {"notes": ["The mean ε₁ first rises through zero at 2.25 eV, but with an ε₂ of 9.1 that is too damped to count as a plasmon. The lowest zero that is sharp, or has little loss, is the plasmon at 12.39 eV.", "Up to 8 eV, the mean ε₂ of the transitions between bands has a local peak of 14 at 4.2 eV. It is already over 1 at 0.3 eV, the lowest energy that is looked at, so no onset is given. A clear window, in which it stays under 1 just above the plasmon, is looked for only where the plasmon lies under 5 eV.", "Between 0.5 and 5 eV, a small sphere of it in water absorbs with its most prominent peak at 2.12 eV, where its cross-section for each volume is 25 μm² per μm³ and ε is −2.2 + 8.8i. By 5 eV that cross-section has risen further, to 62. The sphere's plasmon needs ε₁ near −3.5 and a small ε₂."]}, "run_times": {"this_property": ["r²SCAN single point with independent-particle optics (4 atoms, 9×9×9 k-mesh, 73 bands, k·p interpolation between the k-points): 28 s on 4 vCPUs (Intel Xeon)."]}}